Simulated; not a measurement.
{"formula": "MgCu4Al8", "space_group": "I4/mmm", "property": "relaxed structure and formation energy", "method": {"name": "r²SCAN", "program": "dft", "known_error": "On alloys and other crystals with few anions or none in our tests, it missed measured formation enthalpies by 0.05 eV per atom and volumes by 1.5% on average. Its competing phases and elements may have used any of our builds. Put on one zero, their energies agreed within 0.13 meV per atom in nine of ten, but about one magnetic run in fifty ended in another state."}, "notes": ["A learned potential took the relaxation's first steps, and DFT finished it. No distortion of lower symmetry was looked for, except any that an order of spins or orbitals brings, so the crystal may be unstable against one.", "The hull is built from a list of measured and predicted phases of these elements, in the same method. Most of those were relaxed by a learned potential and then loosely by DFT, which in a few left the potential's cell as it was.", "In our tests the cohesive energies of 22 transition metals missed by 0.4 eV per atom on average, and a compound carries its elements' errors in proportion.", "The states at the Fermi level are averaged over about 0.1 eV.", "A label such as Al1 counts that element's sites, in the structure's order.", "The formation energy is relative to hcp Mg, fcc Cu and fcc Al.", "Our list of phases has no other structure of this formula, so none was compared."], "structure": {"cell": {"a": 8.721, "c": 5.041}, "sites": [["Mg", "2a", 0, 0, 0], ["Cu", "8f", 0.25, 0.25, 0.25], ["Al", "8i", 0.3469, 0, 0], ["Al", "8j", 0.2819, 0.5, 0]], "relaxed_in": "r²SCAN", "before_relaxation": {"source": "a calculated one from the Alexandria database", "space_group": "I4/mmm", "cell": {"a": 8.836, "c": 5.063}, "sites": [["Mg", "2a", 0, 0, 0], ["Cu", "8f", 0.25, 0.25, 0.25], ["Al", "8i", 0.3466, 0, 0], ["Al", "8j", 0.2829, 0.5, 0]]}}, "values": {"formation_energy_eV_per_atom": -0.155, "energy_above_hull_meV_per_atom": 51, "cohesive_energy_eV_per_atom": 3.69, "band_gap_eV": 0.0, "states_at_fermi_level_per_eV_per_atom": 0.23, "unenhanced_sommerfeld_coefficient_mJ_per_K2_per_mol_of_atoms": 0.54, "density_g_per_cm3": 4.28, "volume_Å3_per_atom": 14.75, "magnetic_order": "none", "dimensions_of_bonding": 3, "is_polar": false, "nearest_neighbours_Å": {"Cu–Cu": 2.52, "Cu–Al": 2.53, "Mg–Al": 3.03}, "neighbours": {"Mg": "12 Al (4 at 3.03 and 8 at 3.16 Å) and 8 Cu at 3.33 Å", "Cu": "2 Cu at 2.52 Å, 8 Al (4 at 2.53 and 4 at 2.66 Å) and 2 Mg at 3.33 Å [icosahedron]", "Al1": "4 Cu at 2.66 Å, 9 Al (5 at 2.67 to 2.80 and 4 at 3.15 Å) and 1 Mg at 3.03 Å", "Al2": "4 Cu at 2.53 Å, 6 Al (2 at 2.69, 2 at 2.76 and 2 at 2.80 Å) and 2 Mg at 3.16 Å [distorted icosahedron]"}, "lowest_mixture_of_other_formulas": [{"formula": "CuAl2", "space_group": "Fm-3m", "share_of_atoms": 0.692, "formation_energy_eV_per_atom": -0.211, "structure_is_from": "the Materials Project"}, {"formula": "MgCuAl2", "space_group": "Cmcm", "share_of_atoms": 0.308, "formation_energy_eV_per_atom": -0.192, "structure_is_from": "the Materials Project"}], "energy_above_that_mixture_meV_per_atom": 51}, "notes_on_the_results": {"notes": ["The relaxed crystal is itself among the listed phases, one built by analogy with a form of CaCu₄Al₈.", "No lower state came from starting with parallel spins."]}, "run_times": {"relaxation_and_ground_state": ["The learned potential PET-MAD, first guess at the structure, which DFT may not use (13 atoms): 14 s on 4 vCPUs (AMD EPYC).", "r²SCAN single point, 5 runs (13 atoms): from 7 s (45 k-points, spin-polarised) to 14 s (500 k-points) on 4 vCPUs (AMD EPYC), summing to 52 s.", "r²SCAN relaxation, 2 runs (13 atoms): 8 s (180 k-points, 5 steps) and 9 s (500 k-points, 4 steps) on 16 vCPUs (AMD EPYC).", "r²SCAN single point with band energies (13 atoms, 256 k-points, bands at 140 k-points): 9 s on 16 vCPUs (AMD EPYC).", "Together these used 11 vCPU-minutes."]}}